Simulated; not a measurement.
{"formula": "C6H6CaCl2N2O", "space_group": "Pc", "property": "band gap under pressure", "method": {"name": "r²SCAN+rVV10, from cells of slightly less and more volume with the shape and atoms relaxed, at 0 K", "program": "dft", "known_error": "In our tests of r²SCAN on nine mostly stiff crystals without moments, the gap's dE/d ln V was on average 1.0 eV from the measured one and its dE/dP 7 meV per GPa, though a soft crystal's error per GPa can be many times that."}, "notes": ["Its molecules, chains or layers are only weakly bound to one another, so the modulus, and any slope per GPa, is rough.", "The remaining notes are on the crystal's structure and ground state.", "The gap in r²SCAN+rVV10 is typically 20 to 30% too narrow, by our tests."], "caution": "Some of these results are doubtful; see the notes after them.", "values": {"gap_slope_with_pressure_meV_per_GPa": 7.6, "gap_slope_with_log_volume_eV": -0.11, "least_direct_gap_slope_with_log_volume_eV": -0.1, "hydrostatic_bulk_modulus_GPa": 14.4}, "structure": {"cell": {"a": 3.883, "b": 8.152, "c": 14.905, "beta": 98.07}, "sites": [["Ca", "2a", 0.004, 0.073, -0.0036], ["C", "2a", -0.0424, 0.4516, 0.3148], ["C", "2a", 0.0192, 0.2203, 0.7849], ["C", "2a", 0.0512, 0.4973, 0.7328], ["C", "2a", 0.0762, 0.3296, 0.7166], ["C", "2a", 0.152, 0.2593, 0.6295], ["C", "2a", 0.9078, 0.4307, 0.8789], ["O", "2a", 0.0848, 0.1125, 0.6121], ["N", "2a", 0.2874, 0.3566, 0.5717], ["N", "2a", 0.9439, 0.2692, 0.8654], ["H", "2a", 0.0411, 0.0894, 0.7742], ["H", "2a", 0.0942, 0.4123, 0.1823], ["H", "2a", 0.3587, 0.4747, 0.5855], ["H", "2a", 0.3495, 0.304, 0.5141], ["H", "2a", 0.8371, 0.4655, 0.9442], ["H", "2a", 0.9245, 0.3229, 0.3291], ["Cl", "2a", 0.4656, 0.1037, 0.4114], ["Cl", "2a", 0.5446, 0.2603, 0.0727]], "relaxed_in": "r²SCAN+rVV10", "starting_structure": "a measured one from the Crystallography Open Database"}, "ground_state": {"method": "r²SCAN+rVV10", "program": "dft", "energy_above_hull_meV_per_atom": 167, "band_gap_eV": 3.94, "magnetic_order": "none"}, "notes_on_the_results": {"notes": ["With 2% less and more volume (steps of 0.02 in ln V), and the shape and atoms relaxed, the pressure changes by +0.30 and −0.27 GPa, which is a bulk modulus of 14.4 GPa. Each 1% of volume changes a by 0.38%, b by 0.10% and c by 0.46%, and the angles too.", "The r²SCAN+rVV10 gap changes by +3 meV when squeezed and by −1 meV when stretched, so dE/d ln V is −0.11 eV and dE/dP is 7.6 meV per GPa. The two sides differ, so that slope is rough.", "The least direct gap changes by +4 meV when squeezed and by −1 meV when stretched, so its dE/d ln V is −0.10 eV and its dE/dP is 7.1 meV per GPa. The two sides differ, so that slope is rough.", "A slope of under 1 eV in the volume is within the method's error, so even its sign is unsure."]}, "run_times": {"this_property": ["r²SCAN+rVV10 relaxation in a fixed cell, 9 runs (36 atoms, 84 k-points): from 26 s (1 step) to 72 s (7 steps) on 16 vCPUs (AMD EPYC), summing to 7.1 min.", "r²SCAN+rVV10 single point with band energies, 3 runs (36 atoms, bands at 48 k-points): from 21 s (24 k-points) to 22 s (20 k-points) on 16 vCPUs (AMD EPYC), summing to 64 s.", "Together these used 2.2 vCPU-hours."]}}